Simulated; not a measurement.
{"formula": "AgVP2S6", "space_group": "P2/c", "property": "altermagnetism and spin splitting", "method": {"name": "r²SCAN+rVV10", "program": "dft", "known_error": "Its classing of a given order agreed with a second analysis for all 137 antiferromagnets in our tests, so it is as sure as the calculated order and structure."}, "notes": ["The remaining notes are on the crystal's structure and ground state.", "Without a U, the gap in r²SCAN+rVV10 of a compound with moments on an open d shell can be several times too narrow.", "r²SCAN+rVV10 can choose the wrong magnetic order, or give one to a crystal that really has none."], "caution": "The crystal's structure or ground state is in some doubt; see the notes after the results.", "structure": {"cell": {"a": 6.767, "b": 10.647, "c": 5.929, "beta": 106.62}, "sites": [["Ag", "2e", 0, 0.0641, 0.25], ["V", "2e", 0, 0.4183, 0.25], ["P", "4g", 0.1705, 0.2529, 0.8003], ["S", "4g", 0.2284, 0.421, 0.991], ["S", "4g", 0.2402, 0.2694, 0.4882], ["S", "4g", 0.2826, 0.1023, 0.9851]], "relaxed_in": "r²SCAN+rVV10", "starting_structure": "a measured one from the Crystallography Open Database"}, "values": {"is_altermagnet": false, "largest_spin_moment_within_a_sphere_μB": 1.63}, "ground_state": {"method": "r²SCAN+rVV10", "program": "dft", "energy_above_hull_meV_per_atom": 0, "magnetic_order": "antiferromagnetic"}, "notes_on_the_results": {"notes": ["In the calculated order, spins are opposed in all of the V–V pairs at 3.44 Å. The real crystal's pattern can be another.", "It isn't an altermagnet, since an inversion takes one spin's atoms to the other's, which makes the two spins' bands the same at every k-point. None of the orders that were searched is one.", "The remaining notes are on the crystal's structure and ground state.", "Against the structure on which the magnetic orders were first compared, the lowest one's relaxation strains the crystal by up to 1.5% and shifts atoms by up to 0.13 Å."]}}